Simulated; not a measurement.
{"formula": "C6H3KN2O4", "space_group": "Cc", "property": "relaxed structure and formation energy", "method": {"name": "r²SCAN+rVV10", "program": "dft", "known_error": "On molecular and organic crystals with hydrogen in our tests, none with a Hubbard U, it put 14 formation energies 0.1 eV per atom below their measured enthalpies, and made volumes 5% too small, on average. Its competing phases and elements may have used one too. Put on one zero, their energies agreed within 0.13 meV per atom in nine of ten, but about one magnetic run in fifty ended in another state."}, "notes": ["The hull is built from a list of measured and predicted phases of these elements, in the same method. Most of those were relaxed by a learned potential and then loosely by DFT, which in a few left the potential's cell as it was.", "An organic compound can lie far above the hull and still keep, since its bonds change only over high barriers.", "The groups are judged by their atoms' distances, and leave out bonds to metals.", "A label such as C1 counts that element's sites, in the structure's order.", "The formation energy is relative to bcc K, graphite, O₂ molecules, N₂ molecules and H₂ molecules.", "Our list of phases has no other structure of this formula, so none was compared.", "The gap in r²SCAN+rVV10 is typically 20 to 30% too narrow, by our tests."], "values": {"formation_energy_eV_per_atom": -0.657, "energy_above_hull_meV_per_atom": 185, "cohesive_energy_eV_per_atom": 5.36, "band_gap_eV": 2.65, "gap_is_direct": false, "least_direct_gap_eV": 2.72, "density_g_per_cm3": 1.92, "volume_Å3_per_atom": 11.14, "magnetic_order": "none", "covalent_groups_of_non_metals_per_formula_unit": {"C6H3N2O4": 1}, "dimensions_of_bonding": 3, "is_polar": true, "nearest_neighbours_Å": {"C–H": 1.08, "O–H": 1.17, "C–O": 1.23, "C–N": 1.33, "K–O": 2.67}, "neighbours": {"K": "6 O (4 at 2.67 to 2.76 and 2 at 3.22 to 3.26 Å) and 2 N at 3.08 and 3.10 Å [distorted KO₆N₂ hexagonal bipyramid]", "C1": "1 H at 1.08 Å and 2 N at 1.33 Å (N–C–N 127°)", "C2 and C5": "2 O at 1.23 to 1.29 Å (126° apart) and 1 C at 1.51 Å", "C3 and C4": "1 N at 1.34 Å and 2 C at 1.39 to 1.51 Å", "C6": "1 H at 1.08 Å and 2 C at 1.39 Å (C–C–C 116°)", "O1 and O4": "1 H at 1.17 to 1.22 Å, 1 C at 1.28 to 1.29 Å and 1 K at 2.67 to 2.68 Å", "O2 and O3": "1 C at 1.23 to 1.24 Å and 2 K (1 at 2.76 and 1 at 3.22 to 3.26 Å)", "N1 and N2": "2 C at 1.33 to 1.34 Å (116° apart) and 1 K at 3.08 to 3.10 Å", "H1 and H3": "1 C at 1.08 Å", "H2": "2 O at 1.17 and 1.22 Å (180° apart)"}, "shortest_distances_of_other_pairs_Å": {"K–C": 3.62}, "lowest_mixture_of_other_formulas": [{"formula": "KHCO3", "space_group": "P-1", "share_of_atoms": 0.375, "formation_energy_eV_per_atom": -1.664, "structure_is_from": "the Materials Project"}, {"formula": "C", "share_of_atoms": 0.289}, {"formula": "NH4HCO3", "space_group": "Pccn", "share_of_atoms": 0.156, "formation_energy_eV_per_atom": -0.965, "structure_is_from": "the Materials Project"}, {"formula": "N2", "space_group": "P4_2/mnm", "share_of_atoms": 0.094, "formation_energy_eV_per_atom": -0.047, "structure_is_from": "the Materials Project"}, {"formula": "NH4CH2O2N", "space_group": "Ibam", "share_of_atoms": 0.086, "formation_energy_eV_per_atom": -0.731, "structure_is_from": "the Materials Project"}], "energy_above_that_mixture_meV_per_atom": 185}, "measured": ["The calculation began from the structure of COD 7005172 (Beobide et al., Dalton transactions, 2007, doi:10.1039/b617348a).", "Measured: volume 11.72 Å³/atom (293 K, diffraction)."], "structure": {"cell": {"a": 4.207, "b": 12.348, "c": 13.736, "beta": 91.99}, "sites": [["K", "4a", 0, -0.0004, 0], ["C", "4a", -0.0008, 0.4406, 0.7489], ["C", "4a", 0.0984, 0.2716, 0.1069], ["C", "4a", 0.1803, 0.2838, 0.8161], ["C", "4a", 0.3156, 0.216, 0.1814], ["C", "4a", 0.3964, 0.2276, 0.8904], ["C", "4a", 0.4977, 0.2753, 0.2488], ["O", "4a", 0.0656, 0.2064, 0.4429], ["O", "4a", 0.0902, 0.3714, 0.1021], ["O", "4a", 0.4045, 0.128, 0.8956], ["O", "4a", 0.4308, 0.2942, 0.5544], ["N", "4a", 0.1784, 0.3919, 0.8177], ["N", "4a", 0.3193, 0.1078, 0.1801], ["H", "4a", -0.0001, 0.4718, 0.2488], ["H", "4a", 0.244, 0.2497, 0.4975], ["H", "4a", 0.4973, 0.363, 0.2487]], "relaxed_in": "r²SCAN+rVV10", "before_relaxation": {"source": "a measured one from the Crystallography Open Database", "space_group": "Cc", "cell": {"a": 4.329, "b": 12.36, "c": 14.06, "beta": 94.51}, "sites": [["K", "4a", 0, 0.0001, 0], ["C", "4a", 0.0072, 0.4416, 0.7509], ["C", "4a", 0.1044, 0.2686, 0.1093], ["C", "4a", 0.1825, 0.2878, 0.8153], ["C", "4a", 0.3154, 0.2159, 0.1812], ["C", "4a", 0.3966, 0.2275, 0.8921], ["C", "4a", 0.4922, 0.2717, 0.2473], ["O", "4a", 0.0708, 0.2049, 0.4407], ["O", "4a", 0.1034, 0.3699, 0.1011], ["O", "4a", 0.3885, 0.1314, 0.8977], ["O", "4a", 0.4279, 0.2931, 0.5577], ["N", "4a", 0.18, 0.3935, 0.8175], ["N", "4a", 0.3158, 0.1052, 0.1812], ["H", "4a", 0.0154, 0.4833, 0.2507], ["H", "4a", 0.1742, 0.237, 0.4725], ["H", "4a", 0.4902, 0.347, 0.2483]]}}, "notes_on_the_results": {"notes": ["DFT reaches this structure both by itself and after a learned potential has taken the relaxation's first steps. No distortion of lower symmetry was looked for, except any that an order of spins or orbitals brings, so the crystal may be unstable against one.", "The relaxed crystal is itself among the listed phases, and the Materials Project or the COD lists a sample in its space group.", "No moments survive from a start with parallel spins.", "The band gap is indirect, from Γ to the zone-boundary point k = (0, 1, 0). The least direct gap lies at the zone-boundary point k = (0, 1, 0). Here k is in the reciprocal axes of the conventional cell."]}, "run_times": {"relaxation_and_ground_state": ["The learned potential PET-MAD, first guess at the structure, which DFT may not use (32 atoms): 17 s on 4 vCPUs (Intel Xeon).", "r²SCAN+rVV10 single point, 2 runs (32 atoms, 24 k-points, spin-polarised): 13 to 18 s each on 16 vCPUs (AMD EPYC).", "r²SCAN+rVV10 relaxation, 3 runs (32 atoms): from 17 s (20 k-points, 10 steps) to 32 s (24 k-points, 14 steps) on 16 vCPUs (AMD EPYC), summing to 68 s.", "r²SCAN+rVV10 single point with band energies, 2 runs (32 atoms, 24 k-points): 13 s (bands at 30 k-points) and 17 s (bands at 64 k-points) on 16 vCPUs (AMD EPYC).", "Together these used 36 vCPU-minutes."]}}